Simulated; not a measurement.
{"formula": "K2Ti6O13", "space_group": "C2/m", "property": "the band gap in LAK, TASK, mTASK or HLE17, semilocal stand-ins for a hybrid", "method": {"name": "a meta-GGA made for gaps, starting from the crystal as relaxed in r²SCAN", "program": "VASP 6.6.1", "settings": {"functional": "HLE17"}, "run_in": "HLE17", "in_general": "Each meta-GGA is self-consistent on the ground state's structure and magnetic order, without spin–orbit coupling. Against measured gaps, our mean signed errors for s–p semiconductors and for insulators over 4.5 eV were: TASK +0.1 and −0.5 eV, mTASK +0.4 and +0.5, LAK −0.2 and −2.4, HLE17 −0.3 and −1.7, and r²SCAN −0.6 and −2.5. All were low for oxides with empty d shells, and TASK averaged −0.7 in oxides and fluorides. VASP gives the levels, and our own scripts find the band edges. Any check in GPAW calls Libxc through a wrapper of our own for LAK and HLE17, and makes some of its PAW files afresh.", "caveats": ["HLE17's authors scaled its exchange and correlation empirically, partly to match semiconductors' measured band gaps, and this crystal may have been among those used."]}, "values": {"band_gap_in_HLE17_in_eV": 2.91, "excess_of_the_least_direct_gap_over_the_band_gap_in_HLE17_in_eV": 0.05}, "structure": {"cell": {"a": 15.625, "b": 3.787, "c": 9.138, "beta": 99.81}, "sites": [["K", "4i", 0.4545, 0, 0.2448], ["Ti", "4i", 0.1146, 0, 0.0965], ["Ti", "4i", 0.1709, 0, 0.4376], ["Ti", "4i", 0.2319, 0, 0.7761], ["O", "2a", 0, 0, 0], ["O", "4i", 0.0779, 0, 0.2908], ["O", "4i", 0.1346, 0, 0.6159], ["O", "4i", 0.1669, 0, 0.9157], ["O", "4i", 0.2392, 0, 0.2406], ["O", "4i", 0.2965, 0, 0.5716], ["O", "4i", 0.3581, 0, 0.887]], "relaxed_in": "r²SCAN", "starting_structure": "a measured one from the Crystallography Open Database"}, "notes_on_the_results": {"notes": ["Band gap in HLE17, by VASP, on the structure that r²SCAN gave: 2.91 eV, indirect, from the zone-boundary point k = (0.5, 0.5, 0) to Γ. The least direct gap is 2.96 eV, at the zone-boundary point k = (0.5, 0.5, 0). Here k is in the reciprocal axes of the conventional cell.", "Band gap in r²SCAN itself, by our DFT code in the ground state: 3.29 eV, indirect, from the zone-boundary point k = (0.5, 0.5, −0.5) to Γ."]}, "run_times": {"this_calculation": ["VASP, HLE17 ground state and band-edge search (21 atoms, 36 k-points): 14 min on 16 vCPUs (AMD EPYC)."]}}